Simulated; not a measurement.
{"formula": "Lu0.2Sc1.8Si2O7", "space_group": "C2/m", "property": "random alloy", "of": {"alloy": "(Lu1-xScx)2Si2O7", "x": 0.9}, "method": {"name": "r²SCAN on a special quasirandom cell of 110 atoms, at 0 K and without the entropy of mixing; the gap is HSE06's without spin–orbit coupling, self-consistent on one k-point, plus what a dense mesh adds in the end members, and with degenerate band edges averaged", "program": "The DFT code, and icet 4.0 for the arrangement"}, "notes": ["In our tests two codes' mixing energies differed by up to 1.3 meV per atom, which here would be 0.08 eV in the interaction parameter.", "The cell holds only 2 Lu atoms, so it is a rough stand-in for a random alloy, above all for the bowing.", "The distances are means over each shared site's 6 nearest atoms.", "Coordinates of k are in the reciprocal axes of the conventional cell."], "structure": {"cell": {"a": 6.54, "b": 8.527, "c": 4.69, "beta": 102.69}, "sites": [[{"Lu": 0.1, "Sc": 0.9}, "4g", 0, 0.3093, 0], ["Si", "4i", 0.2235, 0, 0.4087], ["O", "2c", 0, 0, 0.5], ["O", "4i", 0.3926, 0, 0.7202], ["O", "8j", 0.2361, 0.1569, 0.2141]], "relaxed_in": "r²SCAN", "starting_structure": "one between the relaxed Lu2Si2O7 and Sc2Si2O7, both begun in the structure of Lu2Si2O7, which is a measured one from the Crystallography Open Database"}, "values": {"band_gap_eV": 6.41, "band_gap_with_spin_orbit_eV": 6.38, "gap_type": "indirect", "valence_top_at": "Γ", "conduction_bottom_at": "zone-boundary point k = (0, 1, 0)", "least_direct_gap_eV": 6.61, "gaps_to_the_conduction_edge_at_other_points_eV": {"zone-boundary point k = (0, 1, 0.5)": 6.84}, "bowing_at_this_x_eV": 1.02, "bowing_with_spin_orbit_eV": 1.23, "end_members_gaps_in_this_structure_eV": {"Lu2Si2O7": 6.54, "Sc2Si2O7": 6.39}, "mixing_energy_meV_per_atom": 1.3, "interaction_parameter_eV_per_shared_site": 0.077, "formation_energy_eV_per_atom": -3.444, "density_g_per_cm3": 3.7, "volume_Å3_per_atom": 11.6, "volume_above_vegards_law_percent": -0.1, "mean_nearest_neighbour_distances_Å": {"Lu–O": 2.21, "Sc–O": 2.13}}, "ground_state": {"method": "r²SCAN", "program": "dft", "energy_above_hull_meV_per_atom": 1}, "notes_on_the_results": {"notes": ["The gap with spin–orbit coupling is HSE06's, less the 0.03 eV that the coupling takes from r²SCAN's gap in this cell.", "The bowing is of the gap from Γ to zone-boundary point k = (0, 1, 0), which is 7.47 eV in Lu2Si2O7 and 6.39 in Sc2Si2O7.", "The structure is the supercell's average, in Lu2Si2O7's symmetry, and the atoms lie up to 0.17 Å from its sites. A learned potential took the relaxation's first steps, and DFT finished it.", "The formation energy is relative to hcp Sc (ferromagnetic in r²SCAN, unlike the real metal; the moments lower that metal by about 40 meV per Sc atom), hcp Lu (ferromagnetic in r²SCAN, unlike the real metal; the moments lower that metal by about 25 meV per Lu atom), diamond Si and O₂ molecules."], "on_the_method": {"known_error": "In our tests on 19 crystals other than halides to which it gave over 6 eV, HSE06 missed the measured gap, mostly an edge of absorption, by 0.65 eV on average, and was usually too narrow."}}, "run_times": {"this_property": ["r²SCAN single point, 3 runs (11 atoms): from 6 s (75 k-points, spin-polarised) to 16 s (288 k-points) on 4 vCPUs, summing to 30 s.", "r²SCAN relaxation (11 atoms, 75 k-points, 5 steps): 9 s on 4 vCPUs (Intel Xeon 6975P-C).", "r²SCAN single point with band energies, 2 runs (11 atoms, 75 k-points): 8 s (bands at 5 k-points) and 14 s (bands at 114 k-points) on 4 vCPUs (Intel Xeon).", "The learned potential PET-MAD, first guess at the structure, which DFT may not use (11 atoms): 15 s on 4 vCPUs (AMD EPYC).", "r²SCAN single point, 3 runs (11 atoms): from 8 s (80 k-points) to 10 s (324 k-points) on 4 vCPUs (Intel Xeon), summing to 27 s.", "r²SCAN relaxation (11 atoms, 80 k-points, 4 steps): 8 s on 4 vCPUs (Intel Xeon).", "r²SCAN relaxation (110 atoms, 2×2×2 k-mesh, 4 steps): 43 s on 16 vCPUs (Intel Xeon).", "r²SCAN single point with band energies, 2 runs: 6 s (11 atoms, 80 k-points, bands at 145 k-points) and 16 s (110 atoms, 1 k-point, bands at 6 k-points) on 16 vCPUs (Intel Xeon).", "r²SCAN single point with band energies, 3 runs (11 atoms): from 5 s (80 k-points, bands at 11 k-points) to 6 s (10 k-points, bands at 5 k-points) on 4 vCPUs (Intel Xeon), summing to 16 s.", "The learned potential PET-MAD, relaxations of the shaken end members, with the choice of their supercell (110 atoms): 61 s on 4 vCPUs (Intel Xeon).", "HSE06 single point with band energies, 4 runs (11 atoms, bands at 5 k-points): from 9 s (36 k-points) to 16 s (10 k-points) on 16 vCPUs, summing to 46 s.", "icet and the learned potential PET-MAD, search for a special quasirandom structure, and its relaxation to start DFT from (110 atoms): 45 s on 4 vCPUs (Intel Xeon).", "r²SCAN+SOC single point with band energies, 2 runs (11 atoms, 10 k-points, bands at 5 k-points): 9 to 13 s each on 4 vCPUs (Intel Xeon).", "r²SCAN+SOC single point with band energies (110 atoms, 1 k-point, bands at 2 k-points): 27 s on 16 vCPUs (AMD EPYC).", "HSE06 single point with unfolded bands (110 atoms, 1 k-point, bands at 5 k-points): 23 min on 16 vCPUs (Intel Xeon).", "Together these used 7.0 vCPU-hours.", "Its runs, timed or not, include those on its pure end members."]}}